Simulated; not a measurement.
{"formula": "Sr2FeScAsO3", "space_group": "P4/nmm", "property": "electric field gradients and quadrupole couplings", "method": {"name": "r²SCAN", "program": "dft", "known_error": "In our tests on 74 crystals, none a known magnet or with a U, 83 quadrupole couplings lay typically 10% from the measured ones, but small ones can be far off, and in four salts with nearly degenerate d orbitals Fe's Mössbauer splittings were mostly 1.6 to 3 times too large."}, "notes": ["The gradients are for atoms at rest. Vzz is the tensor's principal value of largest size. A coupling is the size of eQVzz/h, for the isotope's tabulated quadrupole moment Q (Stone, IAEA, INDC(NDS)-0833, 2021). A site's number counts its element's sites in the structure's order.", "The gradients are those of the magnetic state, whose order, uneven filling of the orbitals or slight distortion can give a site a gradient or an asymmetry that the structure's symmetry forbids. Where it makes a site's atoms differ, the largest is given. An NQR line leaves out the hyperfine field of that order, which would split it.", "The remaining notes are on the crystal's structure and ground state.", "In square sheets of Fe in tetrahedra, r²SCAN gives moments that are too large, and often a gap. Real crystals with such sheets are mostly metals, with smaller moments or, as in FeSe and LiFeAs, no magnetic order.", "r²SCAN can choose the wrong magnetic order, or give one to a crystal that really has none."], "caution": "Some of these results are doubtful; see the notes after them.", "values": {"sites": {"Sr1": {"Vzz_1e21_V_per_m2": 0.64, "asymmetry": 0.6, "isotope": "87Sr", "quadrupole_coupling_size_MHz": 4.72, "highest_NQR_line_MHz": 0.763}, "Sr2": {"Vzz_1e21_V_per_m2": -7.52, "asymmetry": 0.07, "isotope": "87Sr", "quadrupole_coupling_size_MHz": 55.5, "highest_NQR_line_MHz": 9.24}, "Fe": {"Vzz_1e21_V_per_m2": -1.48, "asymmetry": 0.9}, "Sc": {"Vzz_1e21_V_per_m2": 6.01, "asymmetry": 0.07, "isotope": "45Sc", "quadrupole_coupling_size_MHz": 32.0, "highest_NQR_line_MHz": 6.85}, "As": {"Vzz_1e21_V_per_m2": -1.75, "asymmetry": 0.64, "Vzz_axis": "along c", "isotope": "75As", "quadrupole_coupling_size_MHz": 13.2, "highest_NQR_line_MHz": 7.03}, "O1": {"Vzz_1e21_V_per_m2": -2.98, "asymmetry": 0.03, "isotope": "17O", "quadrupole_coupling_size_MHz": 1.85, "highest_NQR_line_MHz": 0.554}, "O2": {"Vzz_1e21_V_per_m2": 2.16, "asymmetry": 0.37, "isotope": "17O", "quadrupole_coupling_size_MHz": 1.34, "highest_NQR_line_MHz": 0.392}}}, "structure": {"origin_choice": 2, "cell": {"a": 4.063, "c": 15.862}, "sites": [["Sr", "2c", 0.25, 0.25, 0.191], ["Sr", "2c", 0.25, 0.25, 0.4147], ["Fe", "2a", 0.75, 0.25, 0], ["Sc", "2c", 0.25, 0.25, 0.6907], ["As", "2c", 0.25, 0.25, 0.9126], ["O", "2c", 0.25, 0.25, 0.5661], ["O", "4f", 0.75, 0.25, 0.2889]], "relaxed_in": "r²SCAN", "starting_structure": "a calculated one from the Materials Project"}, "ground_state": {"method": "r²SCAN", "program": "dft", "energy_above_hull_meV_per_atom": 0, "magnetic_order": "antiferromagnetic"}, "notes_on_the_results": {"notes": ["By Löwdin's projections, As's p orbital along the axis of Vzz holds 1.40 electrons, and the two across it 1.37 each on average. These counts move charge from anions to cations, so they compare only between sites with like neighbours, and to about 0.03 electron. In our tests an imbalance of under 0.2 electron followed the gradient poorly.", "Where the asymmetry is near 1, Vzz's sign and axis say little.", "The remaining notes are on the crystal's structure and ground state.", "In its magnetic order, a distortion strains the crystal by up to 0.5%, which is averaged out in the structure that is given."]}, "run_times": {"this_property": ["r²SCAN single point with electric field gradients (32 atoms, 80 k-points, spin-polarised): 54 s on 16 vCPUs (AMD EPYC).", "r²SCAN single point (32 atoms, 80 k-points, spin-polarised): 79 s on 16 vCPUs (AMD EPYC).", "Together these used 35 vCPU-minutes."]}}